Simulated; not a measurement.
{"formula": "C13H13ClN2O3", "space_group": "P2_1", "property": "electric field gradients and quadrupole couplings", "method": {"name": "r²SCAN+rVV10", "program": "dft", "known_error": "In our tests on 74 crystals, 83 quadrupole couplings of various elements lay typically 10% from the measured ones, and within 25% four times in five, though small ones can be far off."}, "notes": ["The gradients are for atoms at rest. Vzz is the tensor's principal value of largest size. A coupling is the size of eQVzz/h, for the isotope's tabulated quadrupole moment Q (Stone, IAEA, INDC(NDS)-0833, 2021). A site's number counts its element's sites in the structure's order.", "Our tests had no ²H, and no ¹⁴N in a molecule. Where water or a CH₃, NH₃ or NH₄ group turns, a measured coupling is an average, and can be far smaller.", "The remaining notes are on the crystal's structure and ground state.", "In a crystal of molecules, the gap in r²SCAN+rVV10 was typically 35 to 45% narrower than by G₀W₀ in our tests."], "caution": "Some of these results are doubtful; see the notes after them.", "structure": {"cell": {"a": 8.833, "b": 5.685, "c": 12.327, "beta": 87.14}, "sites": [["C", "2a", -0.0034, 0.0132, 0.2067], ["C", "2a", 0.0367, 0.8509, 0.1269], ["C", "2a", 0.0611, 1, 0.3074], ["C", "2a", 0.1423, 0.6748, 0.1466], ["C", "2a", 0.1651, 0.8272, 0.3286], ["C", "2a", 0.207, 0.6622, 0.2486], ["C", "2a", 0.2683, 0.1129, 0.7204], ["C", "2a", 0.2918, 0.9864, 0.9165], ["C", "2a", 0.2996, 0.2627, 0.6354], ["C", "2a", 0.3173, 0.4738, 0.2726], ["C", "2a", 0.3288, 0.1474, 0.8232], ["C", "2a", 0.3957, 0.4577, 0.6499], ["C", "2a", 0.4217, 0.3375, 0.833], ["H", "2a", -0.0156, 0.8582, 0.0494], ["H", "2a", 0.0863, 0.6477, 0.809], ["H", "2a", 0.1702, 0.9531, 0.9247], ["H", "2a", 0.2145, 0.8156, 0.407], ["H", "2a", 0.1926, 0.9658, 0.7084], ["H", "2a", 0.251, 0.239, 0.5572], ["H", "2a", 0.253, 0.4101, 0.1017], ["H", "2a", 0.3481, 0.8162, 0.9058], ["H", "2a", 0.3254, 0.062, 0.9931], ["H", "2a", 0.3962, 0.5893, 0.4966], ["H", "2a", 0.475, 0.3814, 0.9076], ["H", "2a", 0.4711, 0.1248, 0.2374], ["H", "2a", 0.5029, 0.7506, 0.591], ["O", "2a", 0.1795, 0.5198, 0.0674], ["O", "2a", 0.3519, 0.3271, 0.1963], ["O", "2a", 0.3712, 0.4652, 0.3644], ["N", "2a", 0.4315, 0.6151, 0.5732], ["N", "2a", 0.4533, 0.4857, 0.749], ["Cl", "2a", 0.0071, 0.2013, 0.4088]], "relaxed_in": "r²SCAN+rVV10", "starting_structure": "a measured one from the Crystallography Open Database"}, "values": {"sites": {"C1": {"Vzz_1e21_V_per_m2": 2.69, "asymmetry": 0.24}, "C2": {"Vzz_1e21_V_per_m2": 2.23, "asymmetry": 0.18}, "C3": {"Vzz_1e21_V_per_m2": 3.39, "asymmetry": 0.88}, "C4": {"Vzz_1e21_V_per_m2": -3.41, "asymmetry": 0.26}, "C5": {"Vzz_1e21_V_per_m2": 2.74, "asymmetry": 0.08}, "C6": {"Vzz_1e21_V_per_m2": 1.37, "asymmetry": 0.45}, "C7": {"Vzz_1e21_V_per_m2": 3.83, "asymmetry": 0.11}, "C8": {"Vzz_1e21_V_per_m2": 0.82, "asymmetry": 0.06}, "C9": {"Vzz_1e21_V_per_m2": 1.96, "asymmetry": 0.66}, "C10": {"Vzz_1e21_V_per_m2": 3.55, "asymmetry": 0.36}, "C11": {"Vzz_1e21_V_per_m2": 2.06, "asymmetry": 0.2}, "C12": {"Vzz_1e21_V_per_m2": -2.66, "asymmetry": 0.84}, "C13": {"Vzz_1e21_V_per_m2": -2.78, "asymmetry": 0.46}, "H1": {"Vzz_1e21_V_per_m2": 2.79, "asymmetry": 0.05, "isotope": "2H", "quadrupole_coupling_size_MHz": 0.193, "highest_NQR_line_MHz": 0.147}, "H2": {"Vzz_1e21_V_per_m2": 2.92, "asymmetry": 0.06, "isotope": "2H", "quadrupole_coupling_size_MHz": 0.202, "highest_NQR_line_MHz": 0.154}, "H3": {"Vzz_1e21_V_per_m2": 2.8, "asymmetry": 0.03, "isotope": "2H", "quadrupole_coupling_size_MHz": 0.194, "highest_NQR_line_MHz": 0.147}, "H4": {"Vzz_1e21_V_per_m2": 2.89, "asymmetry": 0.05, "isotope": "2H", "quadrupole_coupling_size_MHz": 0.2, "highest_NQR_line_MHz": 0.153}, "H5": {"Vzz_1e21_V_per_m2": 2.81, "asymmetry": 0.05, "isotope": "2H", "quadrupole_coupling_size_MHz": 0.194, "highest_NQR_line_MHz": 0.148}, "H6": {"Vzz_1e21_V_per_m2": 2.83, "asymmetry": 0.08, "isotope": "2H", "quadrupole_coupling_size_MHz": 0.195, "highest_NQR_line_MHz": 0.15}, "H7": {"Vzz_1e21_V_per_m2": 2.38, "asymmetry": 0.23, "isotope": "2H", "quadrupole_coupling_size_MHz": 0.165, "highest_NQR_line_MHz": 0.133}, "H8": {"Vzz_1e21_V_per_m2": 2.81, "asymmetry": 0.03, "isotope": "2H", "quadrupole_coupling_size_MHz": 0.194, "highest_NQR_line_MHz": 0.147}, "H9": {"Vzz_1e21_V_per_m2": 2.81, "asymmetry": 0.04, "isotope": "2H", "quadrupole_coupling_size_MHz": 0.194, "highest_NQR_line_MHz": 0.147}, "H10": {"Vzz_1e21_V_per_m2": 3.07, "asymmetry": 0.19, "isotope": "2H", "quadrupole_coupling_size_MHz": 0.212, "highest_NQR_line_MHz": 0.169}, "H11": {"Vzz_1e21_V_per_m2": 2.84, "asymmetry": 0.1, "isotope": "2H", "quadrupole_coupling_size_MHz": 0.196, "highest_NQR_line_MHz": 0.152}, "H12": {"Vzz_1e21_V_per_m2": 2.0, "asymmetry": 0.25, "isotope": "2H", "quadrupole_coupling_size_MHz": 0.138, "highest_NQR_line_MHz": 0.112}, "H13": {"Vzz_1e21_V_per_m2": 2.78, "asymmetry": 0.23, "isotope": "2H", "quadrupole_coupling_size_MHz": 0.192, "highest_NQR_line_MHz": 0.155}, "O1": {"Vzz_1e21_V_per_m2": 13.6, "asymmetry": 0.55, "isotope": "17O", "quadrupole_coupling_size_MHz": 8.44, "highest_NQR_line_MHz": 2.4}, "O2": {"Vzz_1e21_V_per_m2": 10.3, "asymmetry": 0.95, "isotope": "17O", "quadrupole_coupling_size_MHz": 6.36, "highest_NQR_line_MHz": 1.7}, "O3": {"Vzz_1e21_V_per_m2": -12.3, "asymmetry": 0.63, "isotope": "17O", "quadrupole_coupling_size_MHz": 7.61, "highest_NQR_line_MHz": 2.14}, "N1": {"Vzz_1e21_V_per_m2": -6.61, "asymmetry": 0.54, "isotope": "14N", "quadrupole_coupling_size_MHz": 3.26, "highest_NQR_line_MHz": 2.89}, "N2": {"Vzz_1e21_V_per_m2": 3.76, "asymmetry": 0.83, "isotope": "14N", "quadrupole_coupling_size_MHz": 1.86, "highest_NQR_line_MHz": 1.78}, "Cl": {"Vzz_1e21_V_per_m2": 34.7, "asymmetry": 0.04, "Vzz_axis": "towards a neighbouring C", "isotope": "35Cl", "quadrupole_coupling_size_MHz": 68.5, "highest_NQR_line_MHz": 34.3}}}, "ground_state": {"method": "r²SCAN+rVV10", "program": "dft", "energy_above_hull_meV_per_atom": 201, "magnetic_order": "none"}, "notes_on_the_results": {"notes": ["Among the atoms of Cl, Vzz lies along 2 different directions.", "By Löwdin's projections, Cl's p orbital along the axis of Vzz holds 1.28 electrons, and the two across it 1.94 each on average. These counts move charge from anions to cations, so they compare only between sites with like neighbours, and to about 0.03 electron. In our tests such counts followed large changes of a gradient, but not always those of about 10%.", "Where the asymmetry is near 1, Vzz's sign and axis say little.", "The remaining notes are on the crystal's structure and ground state.", "Its volume ends 6% smaller than in the measured structure from which it began. The calculation leaves out thermal and zero-point expansion."]}, "run_times": {"this_property": ["r²SCAN+rVV10 single point with electric field gradients (64 atoms, 72 k-points): 38 s on 16 vCPUs (Intel Xeon).", "r²SCAN+rVV10 single point (64 atoms, 72 k-points): 58 s on 16 vCPUs (Intel Xeon).", "Together these used 26 vCPU-minutes."]}}